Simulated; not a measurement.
{"what": "the O 1s XPS line, atom by atom", "series": ["the O 1s line in this stack, by the atom's bonds and depth, with typical atoms of the commonest and the most unlike bondings", "the core lines of monoclinic HfO₂(001) on amorphous SiO₂ and of stacks of the same bonding, by the share of Zr among Hf and Zr", "the O 1s line of a film, from that of the monoclinic ZrO₂ beside it, by the film", "the O 1s line of O in each bonding at an interface, from that of the monoclinic ZrO₂ there, by the stack"], "stack": "monoclinic ZrO₂(001) on amorphous SiO₂", "model": "The clean cell has 267 atoms and is 11.6 × 11.7 Å in the plane. It repeats 13 Å of monoclinic ZrO₂ and 14 Å of amorphous SiO₂, with no vacuum. The periodic stack has 13 Å of monoclinic ZrO₂(001), at its own lattice, and 14 Å of amorphous SiO₂, with two abrupt interfaces and no hydrogen. The glass was melted and quenched between the crystal's faces, with springs to keep the crystal whole, on the learned potential NEP89, and then annealed on the learned potential PET-MAD, while a restraint kept the layers from polarising along the normal. This one was chosen from 8 that r²SCAN relaxed, by their energies, gaps, built-in fields and odd coordinations. It was made with Hf, of which Zr then replaced all. r²SCAN aged it by keeping whichever of 419 local disturbances lowered it, and relaxed its atoms and its period. It is one model of many possible local structures.", "method": "XPS binding energies by ΔSCF in VASP 6.6.1, with plane waves to 420 eV and PAW potentials, in the screened hybrid HSE06, the meta-GGA r²SCAN and the GGA PBEsol, each self-consistent. A binding energy is the total energy with one core electron taken from one atom, less the ground state's, with the atoms held. The valence electrons relax about the hole. The hole is spherical and has no spin, and the other core electrons are frozen, so there are no multiplets, spin–orbit splittings, satellites or widths. The structures were relaxed beforehand in our DFT code's HSE06. The runs have the one k-point (¼, ¼, ¼). The electron leaves the cell, and the hole's periodic images are removed by this study's own solution of Komsa and Pasquarello's model, with the layers' calculated optical permittivities. That leaves a lone hole at its nearest interface, with the thick layer on each side going on for ever, and with any layer of under 8.5 Å between them as it is. No layer has free carriers. The PAW files are O, Si_GW and Zr_sv. VASP's warning from BRMIX comes once, as a charged cell's run starts from neutral atoms' densities, and is harmless there. Where mixing didn't settle, a run went on by direct minimisation, and any error from FEXCP is that first try's.", "known_errors": "Against measurements, this study's HSE06 values (r²SCAN's at metals) were off on average by 0.32 eV (28.4%) in 55 shifts of atoms at interfaces or defects (with the right sign in 50 of the 51 of 0.3 eV or more), 0.33 eV (12.1%) in 16 shifts between layers (with the right sign in 16 of the 16 of 0.3 eV or more) and 0.42 eV (42% of a typical shift of 1 eV) in 38 lines counted from another element's or from a metal's Fermi level. Our marks are 25% with nine right signs in ten for each of the first two groups, and 0.5 eV for the third. By those, the first misses. Without GeO₂'s values, whose miss led us to change Ge's PAW file, the first group was 0.29 eV (26.6%) off, and the first misses. 49 more measured values have no calculated one. A measured peak's assignment to a bonding is itself often inferred, and some were measured on another shell, as Ga's and Ge's 3d. Of the shifts in the first two groups, O's 12 were 0.50 eV (32.1%) off. As a test of the frozen core, HSE06's shifts between gas molecules were set against all-electron ΔSCF in PySCF: O 1s was, on average over 15 shifts, 0.02 eV (1%) off. In r²SCAN, a cell of twice the area moved six shifts in three clean stacks by up to 0.04 eV (4% of a shift of 1 eV), and a 4 × 4 mesh of k-points by up to 0.01. A shift between two layers includes this model's interface dipole. Its error can only be judged from the band offsets, which have the functional's own error too.", "conventions": "A shift is positive where the binding energy is higher, and counts from a layer's mean line in the clean stack: O 1s from that of the monoclinic ZrO₂. A mean line is that of the layer's regular inner atoms, with their mean initial state and the mean screening of up to three of them. A shift's initial-state part is that of the core's Kohn–Sham level in the ground state, and its final-state part is the rest, which comes from how the hole is screened. Each binding energy is calculated as a difference from the same line in a gas, and put on an absolute scale by the measured O 1s at 539.9 eV in H₂O (as given in Huang, J. Chem. Theory Comput., 20, 7990, 2024). A shift uses no measured value. The valence edge of monoclinic ZrO₂ is its bulk's, at the layer's middle in the clean stack, in each functional's own bands, and a crystal's includes spin–orbit coupling. Its distance from this cell's last filled level is our DFT code's, with r²SCAN's for PBEsol. A measurement from the Fermi level is higher by that level's height over the edge. An IAO charge is an atom's charge in our DFT code's intrinsic atomic orbitals, in HSE06, without the hole. Atoms keep their numbers in the clean stack. A depth counts from the plane that divides two layers, which an interface's own atoms can lie on either side of. Interface 1 is monoclinic ZrO₂(001) under amorphous SiO₂. Interface 2 is monoclinic ZrO₂(001) over amorphous SiO₂.", "mean_lines": [{"line": "O 1s", "layer": "monoclinic ZrO₂", "inner_atoms": 50, "of_which_a_hole_counts_in_the_mean": 3, "shift_eV": "the zero", "O 1s binding energy from the valence edge of monoclinic ZrO₂, eV": {"HSE06": 527.24, "r²SCAN": 527.89, "PBEsol": 528.32}, "standard_deviation_of_their_initial_state_shifts_in_PBEsol_eV": 0.19, "slope_of_the_layer's_initial_state_shifts_along_z_in_PBEsol_eV_per_nm": 0.04, "part of the line that is screening by the other layers, in the continuum model, eV": 0.05}, {"line": "O 1s", "layer": "amorphous SiO₂", "inner_atoms": 38, "of_which_a_hole_counts_in_the_mean": 3, "shift_eV": {"HSE06": 2.0, "r²SCAN": 2.08, "PBEsol": 1.99}, "O 1s binding energy from the valence edge of monoclinic ZrO₂, eV": {"HSE06": 529.24, "r²SCAN": 529.97, "PBEsol": 530.31}, "standard_deviation_of_their_initial_state_shifts_in_PBEsol_eV": 0.16, "slope_of_the_layer's_initial_state_shifts_along_z_in_PBEsol_eV_per_nm": 0.1, "part of the line that is screening by the other layers, in the continuum model, eV": -0.11}], "atoms_with_a_hole": [{"atom": "O58", "place": "5.9 Å into the monoclinic ZrO₂ from interface 1", "bonds_angstrom": {"Zr22": 2.053, "Zr32": 2.102, "Zr26": 2.104}, "bond_angles_degrees": [104, 111, 144], "iao_charge": -0.78, "O 1s shift, eV": {"HSE06": -0.08, "r²SCAN": -0.06, "PBEsol": -0.07}, "parts_of_PBEsol's_shift_eV": {"initial_state": -0.08, "final_state": 0.01}}, {"atom": "O111", "place": "2.4 Å into the monoclinic ZrO₂ from interface 1", "bonds_angstrom": {"Zr43": 2.158, "Zr50": 2.158, "Zr34": 2.215, "Zr39": 2.344}, "iao_charge": -0.84, "O 1s shift, eV": {"HSE06": 0.24, "r²SCAN": 0.21, "PBEsol": 0.22}, "parts_of_PBEsol's_shift_eV": {"initial_state": 0.18, "final_state": 0.04}}, {"atom": "O241", "place": "0.7 Å into the monoclinic ZrO₂ from interface 1", "bonds_angstrom": {"Zr42": 1.931, "Zr47": 1.946}, "bond_angles_degrees": [155], "iao_charge": -0.69, "O 1s shift, eV": {"HSE06": -0.54, "r²SCAN": -0.45, "PBEsol": -0.45}, "parts_of_PBEsol's_shift_eV": {"initial_state": -0.53, "final_state": 0.08}}, {"atom": "O244", "place": "at interface 1", "bonds_angstrom": {"Si189": 1.617, "Zr42": 2.196, "Zr49": 2.284}, "bond_angles_degrees": [99, 123, 130], "iao_charge": -0.89, "O 1s shift, eV": {"HSE06": 0.8, "r²SCAN": 0.81, "PBEsol": 0.76}, "parts_of_PBEsol's_shift_eV": {"initial_state": -0.05, "final_state": 0.81}}, {"atom": "O248", "place": "0.5 Å into the amorphous SiO₂ from interface 1", "bonds_angstrom": {"Si189": 1.688, "Si171": 1.693, "Zr48": 2.365}, "bond_angles_degrees": [90, 116, 154], "iao_charge": -0.9, "O 1s shift, eV": {"HSE06": 2.2, "r²SCAN": 2.24, "PBEsol": 2.08}, "parts_of_PBEsol's_shift_eV": {"initial_state": 0.97, "final_state": 1.11}}, {"atom": "O245", "place": "1.3 Å into the amorphous SiO₂ from interface 1", "bonds_angstrom": {"Si155": 1.6, "Zr47": 2.013}, "bond_angles_degrees": [147], "iao_charge": -0.86, "O 1s shift, eV": {"HSE06": 0.08, "r²SCAN": 0.15, "PBEsol": 0.13}, "parts_of_PBEsol's_shift_eV": {"initial_state": -0.73, "final_state": 0.86}}, {"atom": "O242", "place": "2.0 Å into the amorphous SiO₂ from interface 1", "bonds_angstrom": {"Si189": 1.593, "Si178": 1.6}, "bond_angles_degrees": [153], "iao_charge": -0.93, "O 1s shift, eV": {"HSE06": 1.64, "r²SCAN": 1.72, "PBEsol": 1.59}, "parts_of_PBEsol's_shift_eV": {"initial_state": -0.09, "final_state": 1.68}}, {"atom": "O250", "place": "6.7 Å into the amorphous SiO₂ from interface 1", "bonds_angstrom": {"Si175": 1.617, "Si185": 1.622}, "bond_angles_degrees": [131], "iao_charge": -0.93, "O 1s shift, eV": {"HSE06": 1.91, "r²SCAN": 1.99, "PBEsol": 1.91}, "parts_of_PBEsol's_shift_eV": {"initial_state": -0.02, "final_state": 1.93}}, {"atom": "O264", "place": "6.7 Å into the amorphous SiO₂ from interface 2", "bonds_angstrom": {"Si183": 1.612, "Si153": 1.615}, "bond_angles_degrees": [155], "iao_charge": -0.92, "O 1s shift, eV": {"HSE06": 2.01, "r²SCAN": 2.09, "PBEsol": 2.02}, "parts_of_PBEsol's_shift_eV": {"initial_state": 0.07, "final_state": 1.95}}, {"atom": "O263", "place": "5.1 Å into the amorphous SiO₂ from interface 2", "bonds_angstrom": {"Si174": 1.636, "Si183": 1.642}, "bond_angles_degrees": [143], "iao_charge": -0.91, "O 1s shift, eV": {"HSE06": 2.17, "r²SCAN": 2.24, "PBEsol": 2.15}, "parts_of_PBEsol's_shift_eV": {"initial_state": 0.35, "final_state": 1.8}}, {"atom": "O128", "place": "1.8 Å into the monoclinic ZrO₂ from interface 2", "bonds_angstrom": {"Zr5": 2.045, "Zr9": 2.108, "Zr15": 2.151}, "bond_angles_degrees": [102, 106, 151], "iao_charge": -0.78, "O 1s shift, eV": {"HSE06": -0.09, "r²SCAN": -0.09, "PBEsol": -0.1}, "parts_of_PBEsol's_shift_eV": {"initial_state": -0.18, "final_state": 0.08}}, {"atom": "O64", "place": "5.4 Å into the monoclinic ZrO₂ from interface 2", "bonds_angstrom": {"Zr21": 2.148, "Zr27": 2.176, "Zr11": 2.245, "Zr17": 2.358}, "iao_charge": -0.84, "O 1s shift, eV": {"HSE06": 0.27, "r²SCAN": 0.25, "PBEsol": 0.24}, "parts_of_PBEsol's_shift_eV": {"initial_state": 0.27, "final_state": -0.03}}, {"atom": "O51", "place": "5.9 Å into the monoclinic ZrO₂ from interface 2", "bonds_angstrom": {"Zr29": 2.062, "Zr21": 2.064, "Zr20": 2.111}, "bond_angles_degrees": [106, 110, 142], "iao_charge": -0.77, "O 1s shift, eV": {"HSE06": -0.23, "r²SCAN": -0.2, "PBEsol": -0.2}, "parts_of_PBEsol's_shift_eV": {"initial_state": -0.21, "final_state": 0.01}}], "agreement_of_the_functionals_on_those_shifts": {"margin": 0.1, "all methods": {"on_each_atom's_sign": {"agree": 10, "disagree": 0, "too_close_to_tell": 3}, "on_each_pair's_order": {"agree": 70, "disagree": 0, "too_close_to_tell": 8}}, "r²SCAN against HSE06": {"on_each_atom's_sign": {"agree": 10, "disagree": 0, "too_close_to_tell": 3}, "on_each_pair's_order": {"agree": 72, "disagree": 0, "too_close_to_tell": 6}, "mean_difference": 0.04, "mean_absolute_difference_as_percent_of_the_mean_size": 5.1, "mean_absolute_difference_in_changes_between_atoms_as_percent_of_their_mean_size": 4.1}, "PBEsol against HSE06": {"on_each_atom's_sign": {"agree": 10, "disagree": 0, "too_close_to_tell": 3}, "on_each_pair's_order": {"agree": 71, "disagree": 0, "too_close_to_tell": 7}, "mean_difference": -0.00769, "mean_absolute_difference_as_percent_of_the_mean_size": 3.9, "mean_absolute_difference_in_changes_between_atoms_as_percent_of_their_mean_size": 4.8}}, "PBEsol's initial-state shifts of all the O atoms, with no hole": [{"layer": "monoclinic ZrO₂", "bonded_to": "two Zr", "atoms": 6, "mean_eV": -0.57, "range_eV": [-0.72, -0.46]}, {"layer": "monoclinic ZrO₂", "bonded_to": "three Zr", "atoms": 41, "mean_eV": -0.16, "range_eV": [-0.33, 0.06]}, {"layer": "monoclinic ZrO₂", "bonded_to": "four Zr", "atoms": 39, "mean_eV": 0.22, "range_eV": [-0.07, 0.44]}, {"layer": "amorphous SiO₂", "bonded_to": "two Si", "atoms": 62, "mean_eV": 0.11, "range_eV": [-0.29, 0.7]}, {"layer": "amorphous SiO₂", "bonded_to": "two Si and one Zr", "atoms": 2, "mean_eV": 1.03, "range_eV": [0.97, 1.1]}, {"layer": "amorphous SiO₂", "bonded_to": "one Si and one Zr", "atoms": 5, "mean_eV": -0.68, "range_eV": [-0.89, -0.52]}, {"layer": "amorphous SiO₂", "bonded_to": "two Zr and one Si", "atoms": 23, "mean_eV": 0.09, "range_eV": [-0.32, 0.63]}], "median minutes for one hole on 32 CPUs, with each functional starting from the last one's orbitals": {"PBEsol": 6.6, "r²SCAN": 8.2, "HSE06": 38.2}, "run_times": ["single points of the ground state in VASP, in PBEsol, then r²SCAN, then HSE06 (267 atoms): 4,147 s on 32 vCPUs (AMD EPYC).", "single points with a core hole in VASP, in PBEsol, then r²SCAN, then HSE06, 13 runs (267 atoms): 2,201 to 4,436 s each on 32 vCPUs (AMD EPYC, Intel Xeon)."]}